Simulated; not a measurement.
{"formula": "Ba2AgGa7", "space_group": "P-4m2", "property": "orbital make-up of the electronic states", "method": {"name": "r²SCAN, with Löwdin's projections of the states", "program": "our DFT code", "known_error": "In our tests on 61 crystals, our DFT code and VASP agreed within 0.05 eV on a centre and 1 point on a share nine times in ten, but another choice of orbitals often changes a share by 10 to 60% of itself, and typically moves a centre by 0.1 eV, or by 0.3 for an early metal's d and 0.7 for a metal's p."}, "notes": ["Our DFT code projects the states on free atoms' orbitals, made orthogonal by Löwdin's method, and our own script averages over energy, so counts and shares are approximate.", "A shell's centre is the mean energy of the middle 80% of its filled states, over all its element's atoms, and its marks are the means around their 10% and 90% points. Its count includes its share of the bonds, so a formally empty shell has one too.", "Energies are from the Fermi level, and states are counted down to −12 eV, or −17 for Ba 5p, Ga 4s and Ga 4p. A shell may have gaps between its marks, so its centre is a mean and needn't be a level. Weight in a distant band can pull a mark far out, and the centre too.", "Densities of states are of both spins, and are converged to about 5%, except beside narrow peaks and in dips. Those at the Fermi level are averaged over about 0.1 eV, so beside a steep edge they take in its tail.", "The rest of the states lies in shells that aren't named, such as most elements' outer s, or in no orbital, as between the atoms. Most metals' empty p shells aren't projected on, so their neighbours' counts and shares take in part of that weight.", "The empty d shell of Ba is projected on for the shares, and not for the counts.", "The d shell of Ba is wide enough to take in part of the neighbours' states, so its weight at the Fermi level can be too high.", "These states are calculated without spin–orbit coupling, which would split Ba 5p."], "values": {"filled_shells": {"Ba 5p": {"electrons_per_atom": 5.9, "centre_eV": -13.52, "lower_mark_eV": -13.7, "upper_mark_eV": -12.2}, "Ag 4d": {"electrons_per_atom": 9.8, "centre_eV": -5.02, "lower_mark_eV": -5.8, "upper_mark_eV": -4.1}, "Ga 4s": {"electrons_per_atom": 1.2, "centre_eV": -6.27, "lower_mark_eV": -9.1, "upper_mark_eV": -2.3}, "Ga 4p": {"electrons_per_atom": 2.3, "centre_eV": -2.98, "lower_mark_eV": -8.4, "upper_mark_eV": -0.5}}, "states_at_the_fermi_level_per_eV_per_atom": 0.34, "mean_states_per_eV_per_atom_in_ranges_from_the_fermi_level": {"−1.5 to 0 eV": 0.43, "−0.3 to 0 eV": 0.34, "0 to 0.3 eV": 0.3, "0 to 1.5 eV": 0.3}, "shares_at_the_fermi_level_percent": {"Ga 4p": 62, "Ba 5d": 22, "Ga 4s": 9, "Ag 4d": 2, "the rest": 6}, "states_at_the_fermi_level_per_eV_per_atom_of_its_element": {"Ba 5d": 0.36, "Ag 4d": 0.074, "Ga 4s": 0.041, "Ga 4p": 0.3}}, "structure": {"cell": {"a": 4.55, "c": 10.907}, "sites": [["Ba", "2g", 0, 0.5, 0.2541], ["Ag", "1a", 0, 0, 0], ["Ga", "1b", 0.5, 0.5, 0], ["Ga", "1c", 0.5, 0.5, 0.5], ["Ga", "1d", 0, 0, 0.5], ["Ga", "2g", 0, 0.5, 0.6284], ["Ga", "2g", 0, 0.5, 0.8713]], "relaxed_in": "r²SCAN", "starting_structure": "a calculated one from the Materials Project"}, "ground_state": {"method": "r²SCAN", "program": "our DFT code", "energy_above_hull_meV_per_atom": 7, "magnetic_order": "none"}, "notes_on_the_results": {"notes": ["Within 1.5 eV of the Fermi level the density of states, per eV and atom and averaged over about 0.1 eV, is highest (0.61) at the upper end of that range. Within 1.5 eV of the Fermi level it is lowest (0.13) at +0.65 eV."]}, "run_times": {"this_property": ["Our DFT code, r²SCAN single point with density of states, 2 runs (10 atoms, 256 k-points, 1,350-point k-mesh for the density of states): 38 to 41 s each on 16 vCPUs (AMD EPYC).", "Of these, the runs added for the analysis of the shells (methods run: r²SCAN) used 11 vCPU-minutes.", "Of these, the runs added for the analysis of the Fermi level (methods run: r²SCAN) used 10 vCPU-minutes.", "A calculation may also rest on runs that weren't added for it."]}}